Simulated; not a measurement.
{"formula": "SrIrIO6", "space_group": "P312", "property": "Mössbauer parameters", "of": {"nucleus": "193Ir"}, "method": {"name": "r²SCAN", "program": "dft", "known_error": "These runs use's own PAW data, which differ from the ground state's."}, "notes": ["Spin–orbit coupling is left out, which can move the gradients at and beside Ir and I. In our tests it moved some heavy elements' by next to nothing, and Bi's in Bi₂Se₃ by over half.", "The remaining notes are on the crystal's structure and ground state.", "In our tests on compounds of Rh, Ir, Pd, Pt or Au with oxygen or a halogen, the gap in r²SCAN was typically 30 to 50% narrower than HSE06's, which may itself be too wide.", "With spin–orbit coupling a gap in r²SCAN is usually too narrow, so it needn't be nearer the real one than the gap without."], "values": {"sites": {"Ir": {"isomer_shift_mm_per_s": -1.64, "quadrupole_splitting_mm_per_s": 0.48, "Vzz_1e21_V_per_m2": 3.09, "asymmetry": 0, "Vzz_axis": "along c"}}}, "structure": {"cell": {"a": 5.273, "c": 5.343}, "sites": [["Sr", "1a", 0, 0, 0], ["Ir", "1d", "1/3", "2/3", 0.5], ["I", "1f", "2/3", "1/3", 0.5], ["O", "6l", 0.3724, 0.011, 0.6993]], "relaxed_in": "r²SCAN", "starting_structure": "a calculated one from the Alexandria database"}, "ground_state": {"method": "r²SCAN", "program": "dft", "energy_above_hull_meV_per_atom": 65, "magnetic_order": "none"}, "notes_on_the_results": {"notes": ["The parameters are for atoms at rest. Velocities are for the γ ray of 73 keV. The splitting has the sign of eQVzz, for the ground level's tabulated quadrupole moment Q of +751 mb (Stone, IAEA, INDC(NDS)-0833, 2021).", "By Löwdin's projections in the DFT code, Ir's d orbitals hold 7.19 electrons, and dxy + dx²−y² − (dxz + dyz)/2 − dz² is −0.12, with z along the axis of Vzz. These counts move charge from anions to cations, so they compare only between sites with like neighbours, and to about 0.03 electron. A positive imbalance makes Vzz more positive, but uneven p orbitals, which aren't counted, often outweigh it.", "The isomer shift is against Ir metal, from the density at the nucleus by a straight line that is fitted to the measured shifts of 7 sites. So few sites make the known error itself unsure, and five of them are complex ions, which we calculated in salts of our own choice."]}, "run_times": {"this_property": ["r²SCAN single point with electric field gradients (9 atoms, 7×7×7 k-mesh): 8 s on 4 vCPUs (Intel Xeon).", "r²SCAN single point (9 atoms, 7×7×7 k-mesh): 27 s on 4 vCPUs (Intel Xeon).", "Together these used 2.3 vCPU-minutes."]}}